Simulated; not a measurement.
{"formula": "CsInSb", "space_group": "C2/m", "property": "Mössbauer parameters", "of": {"nucleus": "121Sb"}, "method": {"name": "r²SCAN+rVV10", "program": "dft", "known_error": "In our tests its isomer shifts missed 16 measured ones by 0.5 mm/s on average, and its quadrupole couplings missed 83 measured ones of various elements, three of them Sb's, by 10% in the median."}, "notes": ["The parameters are for atoms at rest. Velocities are for the γ ray of 37.13 keV. The coupling is eQVzz, for the ground level's tabulated quadrupole moment Q of −543 mb (Stone, IAEA, INDC(NDS)-0833, 2021).", "The isomer shift is against InSb, from the density at the nucleus by a straight line that is fitted to the measured shifts of 16 sites. In our tests that line put InSb itself at +0.47 mm/s, and not at zero. How well it ranks similar crystals hasn't been tested.", "Spin–orbit coupling is left out, which can move the gradients at and beside In and Sb. In our tests it moved some heavy elements' by next to nothing, and Bi's in Bi₂Se₃ by over half."], "caution": "The crystal's structure or ground state is in some doubt; see the notes after the results.", "structure": {"cell": {"a": 12.305, "b": 4.667, "c": 9.224, "beta": 122.09}, "sites": [["Cs", "4i", 0.0683, 0, 0.3566], ["In", "4i", 0.3635, 0, 0.9588], ["Sb", "4i", 0.2947, 0, 0.2214]], "relaxed_in": "r²SCAN+rVV10", "starting_structure": "a guess, made by putting other elements into another crystal's structure, and relaxing or resizing it with learned potentials"}, "values": {"sites": {"Sb": {"isomer_shift_mm_per_s": 0.04, "quadrupole_coupling_mm_per_s": 5.63, "Vzz_1e21_V_per_m2": -12.8, "asymmetry": 0.02, "Vzz_axis": "at 60° to its shortest bond (to In)"}}}, "ground_state": {"method": "r²SCAN+rVV10", "program": "dft", "energy_above_hull_meV_per_atom": 0, "magnetic_order": "none"}, "notes_on_the_results": {"notes": ["By Löwdin's projections, Sb's valence shell holds 1.53 s and 3.58 p electrons, of which the p orbital along the axis of Vzz holds 1.30 electrons, and the two across it 1.14 each on average. These counts move charge from anions to cations, so they compare only between sites with like neighbours, and to about 0.03 electron. In our tests an imbalance of under 0.2 electron followed the gradient poorly. In a few test crystals an s electron was worth about −19 mm/s of shift, and a p electron +1.", "The remaining notes are on the crystal's structure and ground state.", "Learned potentials relaxed some other structures of this formula and put them higher, and DFT didn't calculate them, so one may still be lower.", "In r²SCAN+rVV10, a gap as narrow as this crystal's is often half the real one, or less."]}, "run_times": {"this_property": ["r²SCAN+rVV10 single point with electric field gradients (6 atoms, 180 k-points): 23 s on 4 vCPUs (Intel Xeon).", "r²SCAN+rVV10 single point (6 atoms, 180 k-points): 21 s on 4 vCPUs (Intel Xeon).", "Together these used 2.9 vCPU-minutes."]}}